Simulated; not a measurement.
{"material": "amorphous SiO₂/largely crystalline HfO₂ with an oxide layer of Cs", "family": "dipole layers between amorphous silica and largely crystalline hafnia", "design": {"dopant": "Cs", "codopant": null, "share": 50}, "added_cations_1e14_per_cm2": {"Cs": 7.26}, "method": "Learned potentials made this structure. NEP89 quenched the two films, and PET-MAD relaxed them, and then, with every mass set to 25 u, melted the middle of the stack at 5000 K, held it at 3200 K for 4.5 ps, cooled it to 1400 K in 9 ps and then to 100 K, and relaxed it. r²SCAN at 500 eV (PAW, Γ point, dipole correction) then relaxed it for up to 12 steps, towards 0.12 eV/Å. Atoms tagged 0 stayed where the potentials put them, and those tagged 2 moved as one body. The undoped stacks' and crystalline oxides' values were calculated beforehand in the DFT code, with the same PAW files. A threshold shift is the vacuum step of a blank, which is the same stack with a layer of HfO₂, less this stack's.", "check_against_measurements": "This method missed its check: for six elements, differences between mean shifts were 0.32 V off, where 0.25 was allowed and predicting no change gives 0.44. That supports a large change's direction, and not its size. The other quantities are unchecked. No measured shift was compared for Cs.", "limits": "There is no silicon channel, gate metal or fixed charge, and the layer was put at the interface by hand. The potentials have no explicit long-range electrostatics. PET-MAD's energies favour large dipoles more than r²SCAN's do, so it probably exaggerates differences between layers. The slab's free faces can set its gap. The melt's height is fixed by an assumed volume for each oxide, which the added thickness mostly repeats.", "note": "This is one small glass. Its step scatters from glass to glass by 0.6 to 1.2 V, depending on the layer, so only the mean of many is a prediction. A state's shares are as the DFT code divides it among the atoms, and another division would give other shares.", "zero_of_the_shifts": "The blank only adds HfO₂ to HfO₂, which should shift nothing, yet its vacuum step lies 0.26 ± 0.05 V from that of the stack with no layer, for an unknown cause. So the zero of these shifts is unsure by about that much, and those from the blank were mostly more negative than the measured ones.", "threshold_shift_of_all_cells_V": {"mean": -2.41, "standard_error": 0.131, "cells": 118, "mean_from_the_stack_with_no_layer": -2.133}, "r2SCAN": {"vacuum_step_hafnia_less_silica_eV": 3.356, "slab_gap_eV": 0.734, "highest_filled_state_shares": {"Si": 0.0, "O": 0.9, "Hf": 0.03, "Cs": 0.07}, "lowest_empty_state_shares": {"Si": 0.28, "O": 0.68, "Hf": 0.0, "Cs": 0.03}, "threshold_shift_V": -4.961, "largest_force_left_eV_per_angstrom": 0.11, "dopants": {"Cs": {"effective_coordination_number": 3.6, "oxygen_bond_angstrom": 2.895, "share_of_its_oxygens_on_Si": 0.36, "share_of_its_oxygens_on_Hf": 0.64}}, "Si_O_Si_bridges": 46, "oxygens_on_one_Si": 3, "O_O_bonds": 0}, "structure_from_the_learned_potentials": {"cell_angstrom": [10.5, 10.5, 31.0], "elements": "Si Si O O Si O O Si O Si Si Si O O O O Si Si O O O O Si O O O O O Si O Si O O O O O Si O Si O Si O O O O O O O O O Si O Si Si Si Si O Si O O O O O Si Si O O O O O O Si O Hf O Hf O O O O O O O O O Hf O Hf Hf O O O O O O Hf Hf O Hf Hf O O O O O O Hf Hf O Hf Hf Hf O O Hf O Hf O O Hf O Hf O O Hf Hf O Hf O O O O O O Hf O O O O Hf O Hf O O O Cs Cs Cs O Cs Cs O O Cs Cs Cs", "tags": "011000010001101000101101010110100101011010111000000101110001111011010101222121111121211212211212111121122221112122212222222212112221112211221111111111111111", "positions_angstrom": [[4.136, 7.156, 6.568], [7.806, 10.147, 12.456], [7.722, 2.49, 11.001], [8.192, 3.64, 8.886], [0.783, 10.255, 6.22], [3.46, 0.611, 9.252], [5.888, 6.121, 8.786], [4.222, 6.405, 11.924], [10.328, 5.417, 8.164], [1.398, 2.364, 6.713], [1.23, 7.497, 6.139], [6.802, 7.274, 13.72], [9.07, 9.735, 11.541], [1.045, 3.868, 6.289], [2.774, 2.841, 10.468], [9.166, 0.664, 9.085], [3.33, 0.616, 7.644], [4.938, 7.411, 9.183], [5.364, 6.78, 12.989], [4.761, 0.127, 7.105], [6.35, 2.574, 13.101], [7.97, 6.242, 13.116], [5.347, 4.935, 7.764], [3.406, 0.683, 12.057], [4.253, 4.158, 8.673], [6.692, 7.319, 15.27], [7.31, 9.97, 7.321], [1.11, 6.234, 10.245], [10.348, 9.15, 10.739], [4.71, 5.647, 6.448], [8.826, 3.421, 10.321], [0.608, 2.029, 8.094], [0.932, 1.259, 5.584], [0.716, 0.019, 10.255], [3.703, 7.352, 8.126], [4.405, 4.872, 11.327], [5.804, 9.42, 7.389], [5.083, 2.351, 10.64], [9.064, 5.173, 12.633], [8.168, 1.87, 6.939], [0.064, 1.327, 9.46], [9.794, 10.191, 6.816], [8.327, 0.908, 13.426], [6.53, 0.312, 11.649], [0.099, 5.815, 12.755], [0.265, 6.257, 5.695], [1.03, 7.616, 7.768], [5.348, 8.243, 6.321], [2.071, 10.156, 7.238], [5.714, 8.797, 8.893], [7.937, 3.423, 7.312], [10.24, 2.589, 10.453], [8.584, 0.428, 7.563], [3.512, 1.345, 10.679], [4.096, 3.756, 10.226], [1.151, 6.696, 11.814], [6.418, 3.913, 7.136], [10.377, 4.962, 6.602], [2.784, 7.264, 5.711], [4.375, 7.408, 10.676], [0.76, 8.295, 11.812], [8.941, 4.853, 11.043], [7.656, 2.532, 15.462], [0.256, 6.779, 8.933], [6.383, 1.923, 11.617], [7.23, 8.816, 13.167], [2.973, 2.084, 7.015], [9.887, 8.034, 9.62], [0.846, 8.879, 5.368], [8.874, 3.701, 13.378], [8.918, 4.305, 6.358], [7.816, 2.484, 13.924], [3.564, 0.324, 25.568], [10.184, 7.321, 24.104], [6.05, 2.072, 23.804], [8.64, 5.621, 21.506], [6.048, 5.571, 23.811], [4.669, 7.29, 22.018], [7.577, 2.762, 19.685], [7.384, 3.892, 21.953], [7.195, 5.645, 19.954], [1.941, 9.147, 19.943], [0.799, 9.07, 23.812], [1.96, 5.63, 19.744], [0.796, 5.572, 23.817], [0.717, 7.346, 19.957], [10.181, 2.013, 20.128], [2.271, 2.072, 25.196], [5.863, 0.114, 19.944], [8.813, 3.82, 25.572], [8.773, 2.077, 23.608], [7.489, 0.455, 21.21], [9.885, 0.301, 22.032], [3.526, 2.079, 23.612], [5.807, 0.238, 18.033], [10.184, 3.821, 24.101], [3.399, 1.98, 21.435], [0.628, 7.498, 18.018], [0.67, 3.952, 19.933], [8.615, 2.196, 21.407], [6.049, 9.07, 23.809], [9.904, 9.242, 19.953], [9.93, 3.908, 21.898], [3.525, 9.069, 23.615], [3.562, 3.821, 25.57], [8.771, 5.57, 23.616], [2.27, 5.57, 25.201], [3.27, 9.016, 21.527], [4.65, 8.88, 19.994], [8.559, 9.116, 21.443], [2.27, 9.07, 25.199], [0.815, 0.288, 20.517], [8.813, 0.324, 25.562], [8.811, 7.321, 25.574], [7.519, 9.07, 25.197], [9.919, 7.35, 21.856], [10.187, 0.322, 24.095], [6.371, 3.82, 25.622], [3.521, 5.57, 23.614], [7.521, 2.072, 25.192], [3.561, 7.32, 25.569], [4.937, 0.322, 24.098], [6.374, 0.323, 25.622], [1.121, 3.82, 25.628], [3.228, 5.513, 21.401], [7.519, 5.57, 25.199], [4.724, 5.547, 19.991], [6.07, 3.883, 20.476], [1.124, 0.322, 25.622], [1.121, 7.323, 25.632], [6.371, 7.322, 25.624], [2.257, 1.554, 19.787], [4.68, 0.242, 21.866], [2.143, 0.273, 21.995], [4.933, 3.821, 24.097], [8.773, 9.067, 23.614], [4.654, 3.821, 21.997], [2.181, 7.273, 21.625], [0.799, 2.073, 23.809], [4.934, 7.319, 24.098], [4.958, 2.134, 20.061], [5.987, 7.26, 20.502], [7.404, 7.334, 21.9], [2.208, 3.706, 21.372], [7.156, 8.839, 19.877], [3.558, 2.585, 17.616], [9.263, 1.388, 17.588], [8.491, 8.419, 17.419], [0.657, 3.61, 18.028], [8.207, 4.794, 17.366], [0.963, 1.574, 13.185], [9.887, 5.592, 19.885], [2.658, 6.491, 12.444], [3.348, 8.525, 17.56], [5.674, 0.076, 15.332], [1.373, 5.576, 16.307]]}, "structure_after_r2SCAN": {"cell_angstrom": [10.5, 10.5, 31.0], "elements": "Si Si O O Si O O Si O Si Si Si O O O O Si Si O O O O Si O O O O O Si O Si O O O O O Si O Si O Si O O O O O O O O O Si O Si Si Si Si O Si O O O O O Si Si O O O O O O Si O Hf O Hf O O O O O O O O O Hf O Hf Hf O O O O O O Hf Hf O Hf Hf O O O O O O Hf Hf O Hf Hf Hf O O Hf O Hf O O Hf O Hf O O Hf Hf O Hf O O O O O O Hf O O O O Hf O Hf O O O Cs Cs Cs O Cs Cs O O Cs Cs Cs", "tags": "011000010001101000101101010110100101011010111000000101110001111011010101222121111121211212211212111121122221112122212222222212112221112211221111111111111111", "positions_angstrom": [[4.136, 7.156, 6.568], [7.744, 10.101, 12.417], [7.617, 2.464, 10.929], [8.192, 3.64, 8.886], [0.783, 10.255, 6.22], [3.46, 0.611, 9.252], [5.888, 6.121, 8.786], [4.193, 6.403, 11.924], [10.328, 5.417, 8.164], [1.398, 2.364, 6.713], [1.23, 7.497, 6.139], [6.782, 7.243, 13.716], [8.997, 9.718, 11.452], [1.045, 3.868, 6.289], [2.71, 2.849, 10.376], [9.166, 0.664, 9.085], [3.33, 0.616, 7.644], [4.938, 7.411, 9.183], [5.35, 6.72, 12.966], [4.761, 0.127, 7.105], [6.354, 2.552, 13.135], [7.945, 6.188, 13.142], [5.347, 4.935, 7.764], [3.156, 0.685, 12.041], [4.253, 4.158, 8.673], [6.641, 7.374, 15.248], [7.31, 9.97, 7.321], [1.113, 6.238, 10.224], [10.305, 9.137, 10.726], [4.71, 5.647, 6.448], [8.769, 3.398, 10.351], [0.608, 2.029, 8.094], [0.932, 1.259, 5.584], [0.696, -0.008, 10.22], [3.703, 7.352, 8.126], [4.343, 4.872, 11.299], [5.804, 9.42, 7.389], [4.99, 2.332, 10.72], [9.03, 5.121, 12.664], [8.168, 1.87, 6.939], [0.055, 1.329, 9.483], [9.794, 10.191, 6.816], [8.311, 0.855, 13.343], [6.458, 0.289, 11.63], [0.066, 5.777, 12.703], [0.265, 6.257, 5.695], [1.03, 7.616, 7.768], [5.348, 8.243, 6.321], [2.071, 10.156, 7.238], [5.714, 8.797, 8.893], [7.937, 3.423, 7.312], [10.191, 2.579, 10.46], [8.584, 0.428, 7.563], [3.405, 1.353, 10.689], [4.056, 3.74, 10.228], [1.112, 6.681, 11.812], [6.418, 3.913, 7.136], [10.377, 4.962, 6.602], [2.784, 7.264, 5.711], [4.375, 7.401, 10.664], [0.699, 8.275, 11.795], [8.859, 4.829, 11.059], [7.762, 2.357, 15.496], [0.256, 6.779, 8.933], [6.337, 1.897, 11.666], [7.196, 8.734, 13.045], [2.973, 2.084, 7.015], [9.866, 8.022, 9.579], [0.846, 8.879, 5.368], [8.862, 3.625, 13.353], [8.918, 4.305, 6.358], [7.826, 2.396, 13.961], [3.3, -0.209, 25.958], [9.92, 6.788, 24.494], [5.786, 1.539, 24.194], [8.373, 5.096, 21.909], [5.784, 5.038, 24.201], [4.406, 6.757, 22.378], [7.343, 2.235, 20.063], [7.133, 3.356, 22.338], [6.951, 5.118, 20.326], [1.675, 8.612, 20.373], [0.535, 8.537, 24.202], [1.708, 5.086, 20.147], [0.533, 5.039, 24.207], [0.469, 6.816, 20.425], [9.936, 1.474, 20.51], [2.007, 1.539, 25.586], [5.619, -0.422, 20.37], [8.549, 3.287, 25.963], [8.51, 1.544, 23.998], [7.223, -0.07, 21.607], [9.608, -0.221, 22.414], [3.262, 1.546, 24.002], [5.573, -0.211, 18.42], [9.92, 3.288, 24.491], [3.154, 1.442, 21.837], [0.399, 6.992, 18.447], [0.413, 3.406, 20.375], [8.368, 1.663, 21.819], [5.785, 8.538, 24.199], [9.645, 8.721, 20.348], [9.677, 3.371, 22.261], [3.261, 8.536, 24.005], [3.298, 3.288, 25.96], [8.507, 5.038, 24.006], [2.006, 5.037, 25.591], [3.03, 8.478, 21.927], [4.38, 8.352, 20.331], [8.299, 8.584, 21.848], [2.006, 8.537, 25.589], [0.56, -0.242, 20.941], [8.549, -0.209, 25.953], [8.547, 6.788, 25.964], [7.255, 8.537, 25.587], [9.659, 6.834, 22.228], [9.923, -0.211, 24.486], [6.108, 3.287, 26.012], [3.258, 5.038, 24.004], [7.257, 1.539, 25.583], [3.297, 6.788, 25.959], [4.673, -0.211, 24.488], [6.11, -0.21, 26.012], [0.858, 3.287, 26.018], [2.994, 4.972, 21.805], [7.255, 5.037, 25.589], [4.465, 5.005, 20.358], [5.834, 3.36, 20.866], [0.86, -0.211, 26.012], [0.857, 6.79, 26.022], [6.107, 6.789, 26.015], [2.04, 0.968, 20.144], [4.434, -0.312, 22.218], [1.897, -0.243, 22.397], [4.669, 3.288, 24.487], [8.509, 8.534, 24.004], [4.397, 3.297, 22.369], [1.92, 6.731, 22.016], [0.535, 1.54, 24.199], [4.67, 6.786, 24.488], [4.723, 1.598, 20.462], [5.726, 6.729, 20.872], [7.137, 6.804, 22.267], [1.958, 3.15, 21.747], [6.901, 8.32, 20.252], [3.45, 1.968, 18.087], [8.868, 0.971, 18.062], [8.32, 7.956, 17.875], [0.399, 3.11, 18.428], [8.316, 4.428, 17.853], [0.915, 1.493, 13.664], [9.648, 5.066, 20.301], [2.628, 6.51, 12.404], [2.866, 8.669, 17.99], [5.885, -0.244, 15.815], [1.859, 5.139, 17.326]]}, "run_times": ["melt and quench of 2 cells with the learned potential PET-MAD, 64 runs (156 atoms): 2,062 to 5,764 s each on 4 vCPUs (AMD EPYC, Intel Xeon).", "r²SCAN relaxation, 125 runs (156 atoms): 145 to 1,074 s each on 16 vCPUs (AMD EPYC, Intel Xeon).", "HSE06 single point, 4 runs (156 atoms): 440 to 993 s each on 16 vCPUs (AMD EPYC, Intel Xeon)."]}